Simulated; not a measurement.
{"formula": "LaMnPoO6", "space_group": "C2/c", "property": "band gap", "method": {"name": "HSE06, without phonons or spin–orbit coupling, but for the values that name the coupling", "program": "dft", "known_error": "In our tests on 44 magnetic insulators of 3d metals, HSE06 missed the measured gap, mostly an edge of absorption, by 0.7 eV on average, and was usually too wide."}, "notes": ["Whether the gap is direct is judged in the zone of the magnetic cell, which is twice as large as the crystal's primitive cell and folds its bands.", "That is with the moments along c, and is only an estimate, since a magnet's band edges may be other states in the two methods.", "The remaining notes are on the crystal's structure and ground state.", "Nearly all the compounds of Po from which the hull is built are copies of like elements' compounds, so a missing competing phase is likelier than usual.", "r²SCAN+U can choose the wrong magnetic order, or give one to a crystal that really has none.", "With a U, an order of the d orbitals can distort a crystal far more than it really does."], "caution": "The crystal's structure or ground state is in some doubt; see the notes after the results.", "structure": {"cell": {"a": 5.476, "b": 9.006, "c": 10.475, "beta": 91.78}, "sites": [["La", "4a", 0, 0, 0], ["Mn", "4e", 0, 0.3268, 0.25], ["Po", "4e", 0, 0.6648, 0.25], ["O", "8f", 0.1313, 0.4863, 0.3553], ["O", "8f", 0.1721, 0.1911, 0.8672], ["O", "8f", 0.1807, 0.1787, 0.3509]], "relaxed_in": "r²SCAN+U (U = 1.7 eV on Mn)", "starting_structure": "a guess, made by putting other elements into another crystal's structure, with its cell estimated from like compounds, by learned potentials and a fit to DFT's volumes"}, "values": {"band_gap_eV": 2.03, "gap_type": "direct", "least_direct_gap_eV": 2.03, "band_gap_with_spin_orbit_eV": 2.07, "sizes_of_the_largest_moments_within_atomic_spheres_μB": {"Mn": 3.33}}, "ground_state": {"method": "r²SCAN+U", "program": "dft", "energy_above_hull_meV_per_atom": 101, "band_gap_eV": 0.89, "band_gap_with_spin_orbit_eV": 0.93, "magnetic_order": "antiferromagnetic"}, "notes_on_the_results": {"notes": ["The gap with spin–orbit coupling is HSE06's, plus the 0.04 eV that the coupling adds to the gap in r²SCAN+U on this structure.", "The coupling changes the ground state's gap by at most a third, and on average narrows its direct gaps by under a third of the least one, so the bands are taken not to be inverted by it.", "The remaining notes are on the crystal's structure and ground state.", "The crystal's relaxation began in space group P-31c with 18 atoms in the primitive cell, and didn't keep that symmetry.", "The ground state's band edges weren't searched for again with spin–orbit coupling, so its gap with that may be too wide."]}, "run_times": {"this_property": ["HSE06 single point with band energies (36 atoms, 16 k-points, bands at 4 k-points, spin-polarised): 1.7 min on 32 vCPUs (Intel Xeon)."]}}